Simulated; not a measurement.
{"formula": "Y6ScIn2", "space_group": "C2/m", "property": "orbital make-up of the electronic states", "method": {"name": "r²SCAN, with Löwdin's projections of the states", "program": "our DFT code", "known_error": "In our tests on 61 crystals, our DFT code and VASP agreed within 0.05 eV on a centre and 1 point on a share nine times in ten, but another choice of orbitals often changes a share by 10 to 60% of itself, and typically moves a centre by 0.1 eV, or by 0.3 for an early metal's d and 0.7 for a metal's p."}, "notes": ["Our DFT code projects the states on free atoms' orbitals, made orthogonal by Löwdin's method, and our own script averages over energy, so counts and shares are approximate.", "A shell's centre is the mean energy of the middle 80% of its filled states, over all its element's atoms, and its marks are the means around their 10% and 90% points. Its count includes its share of the bonds, so a formally empty shell has one too.", "Energies are from the Fermi level, and states are counted down to −17 eV. A shell may have gaps between its marks, so its centre is a mean and needn't be a level. Weight in a distant band can pull a mark far out, and the centre too.", "Densities of states are of both spins, and are converged to about 5%, except beside narrow peaks and in dips. Those at the Fermi level are averaged over about 0.1 eV, so beside a steep edge they take in its tail.", "The rest of the states lies in shells that aren't named, such as most elements' outer s, or in no orbital, as between the atoms. Most metals' empty p shells aren't projected on, so their neighbours' counts and shares take in part of that weight.", "The d shells of Y and Sc are wide enough to take in part of the neighbours' states, so their weight in the filled states and at the Fermi level can be too high.", "These states are calculated without spin–orbit coupling, which would split In 5p."], "caution": "The crystal's structure or ground state is in some doubt; see the notes after the results.", "structure": {"cell": {"a": 12.823, "b": 3.654, "c": 11.767, "beta": 106.21}, "sites": [["Y", "4i", 0.0259, 0, 0.3455], ["Y", "4i", 0.305, 0, 0.4009], ["Y", "4i", 0.3269, 0, 0.1197], ["Sc", "2a", 0, 0, 0], ["In", "4i", 0.3606, 0, 0.8175]], "relaxed_in": "r²SCAN", "starting_structure": "a calculated one from the Alexandria database"}, "values": {"filled_shells": {"Y 4d": {"electrons_per_atom": 2.0, "centre_eV": -1.1, "lower_mark_eV": -3.0, "upper_mark_eV": -0.3}, "Sc 3d": {"electrons_per_atom": 1.7, "centre_eV": -1.09, "lower_mark_eV": -3.6, "upper_mark_eV": -0.2}, "In 5s": {"electrons_per_atom": 1.2, "centre_eV": -5.72, "lower_mark_eV": -6.8, "upper_mark_eV": -3.2}, "In 5p": {"electrons_per_atom": 2.5, "centre_eV": -1.87, "lower_mark_eV": -3.8, "upper_mark_eV": -0.5}}, "states_at_the_fermi_level_per_eV_per_atom": 0.59, "mean_states_per_eV_per_atom_in_ranges_from_the_fermi_level": {"−1.5 to 0 eV": 1.0, "−0.3 to 0 eV": 0.83, "0 to 0.3 eV": 0.9, "0 to 1.5 eV": 1.16}, "shares_at_the_fermi_level_percent": {"Y 4d": 66, "Sc 3d": 12, "In 5p": 11, "the rest": 11}, "states_at_the_fermi_level_per_eV_per_atom_of_its_element": {"Y 4d": 0.58, "Sc 3d": 0.63, "In 5s": 0.012, "In 5p": 0.29}}, "ground_state": {"method": "r²SCAN", "program": "our DFT code", "energy_above_hull_meV_per_atom": 62, "magnetic_order": "antiferromagnetic"}, "notes_on_the_results": {"notes": ["Within 1.5 eV of the Fermi level the density of states, per eV and atom and averaged over about 0.1 eV, is highest (1.35) at +1.35 eV. Within 1.5 eV of the Fermi level it is lowest (0.59) at the Fermi level.", "The remaining notes are on the crystal's structure and ground state.", "DFT often gives a metal weak moments that the real one lacks, so this one's may not be real."]}, "run_times": {"this_property": ["Our DFT code, r²SCAN single point with density of states, 2 runs (18 atoms, 648-point k-mesh for the density of states, spin-polarised): 21 min (120 k-points) and 28 min (375 k-points) on 32 vCPUs (AMD EPYC)."]}}